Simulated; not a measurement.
{"defect": "a vacancy of O", "passivant": "2 H", "place": "0.2 Å into the monoclinic HfO₂ from interface 1, monoclinic HfO₂(001) under amorphous SiO₂", "stack": "monoclinic HfO₂(001) on amorphous SiO₂", "series": ["the passivants of one O vacancy (at O227, a vacancy of O) in a stack of monoclinic HfO₂(001) on amorphous SiO₂, by the passivant", "2 H at the O vacancy of amorphous SiO₂ in a stack of monoclinic HfO₂(001) on amorphous SiO₂, by its depth at interface 1, monoclinic HfO₂(001) under amorphous SiO₂"], "model": "The clean cell has 267 atoms and is 11.5 × 11.6 Å in the plane. It repeats 13 Å of monoclinic HfO₂ and 14 Å of amorphous SiO₂, with no vacuum. The periodic stack has 13 Å of monoclinic HfO₂(001), at its own lattice, and 14 Å of amorphous SiO₂, with two abrupt interfaces and no hydrogen. The glass was melted and quenched between the crystal's faces, with springs to keep the crystal whole, on the learned potential NEP89, and then annealed on the learned potential PET-MAD, while a restraint kept the layers from polarising along the normal. This one was chosen from 8 that r²SCAN relaxed, by their energies, gaps, built-in fields and odd coordinations. r²SCAN aged it by keeping whichever of 377 local disturbances lowered it, and relaxed its atoms and its period. It is one model of many possible local structures.", "method": "Plane-wave PAW DFT in our DFT code, with waves that fade out about a cutoff of 510 eV and end at 561, the one k-point (¼, ¼, ¼) and 0.01 eV of Gaussian smearing. The meta-GGA r²SCAN and the screened hybrid HSE06 each relaxed all the atoms, at a fixed lattice. The learned potential PET-MAD, which knows no charge, relaxed 44 starts of the bare defect and 104 with the passivant, and proposed their forms. Rough neutral single points, and then the relaxed states' orbitals, suggested which charges could be stable with the Fermi level between about -0.5 and 6.9 eV on HSE06's scale below. No charge past ±4 was tried, nor past ±2 in a cell that differs from the clean one only by an O atom or an added H. r²SCAN relaxed the likeliest forms, and any that were built by rule, with the charge +2, +1, 0, −1 or −2 when bare and +4, +3, +2, +1, 0, −1 or −2 with the passivant. In each charge that the bare defect or the passivated one held, it also relaxed any new form among the lowest two that another learned potential found from those forms and 32 or more distortions. For the bare and the passivated defect that search had two rounds, whose starts and forms are counted together, repeats included. The second had more and other distortions, and handed up to twice as many forms to r²SCAN. HSE06 relaxed the lowest of them, and further starts. Each charge's lowest state was then solved again with a free spin and a search for lower electronic states. A charge counts only if it stays at the defect, and its periodic images are removed by this study's own solution of Komsa and Pasquarello's model for layered dielectrics. The single points are only of the charges that HSE06 holds. So small a cell can't show a shallow level. A layer's band edges are calculated apart, in the same functional on a k-mesh, and lined up by the potential at its inner atoms. They are the bulk material's, and lack a thin layer's confinement, though a monolayer's are those of the lone sheet. A crystal's have r²SCAN's shift from spin–orbit coupling, which nothing else has, and a glass's lie in the tails of its bands. No energy has vibrations or temperature.", "known_errors": "Against 10 measured activation energies of H₂'s reaction with dangling bonds and of the H's loss, with zero-point terms, HSE06 was 0.35 eV off on average (16% of their size). That missed our marks, but beat predicting no change between like cases. The others' mean misses were: HISS 0.36 eV (17%), r²SCAN 0.39 eV (18%). At the Si and Ge of a channel, its barriers counted from H₂ in the gas were on average 0.33 eV too low (21%), and its energies to free an H atom 0.48 eV too high (18%). Some of the measured barriers count from H₂ dissolved in the oxide, which could move that first error by 0.1 eV (6%) either way. Those are all in Si, SiGe, SiC or SiO₂, and no other material's, passivant's or step's energy was checked. r²SCAN's anharmonic X–H stretches were on average 2.6% from 12 measured ones, some of them on free surfaces. That failed our check, as it did no better between like cases than predicting no change. Against 10 measured levels of dangling bonds at Si and SiC under SiO₂, HSE06 was 0.58 eV off on average (28% of the gap). That failed our check, as it did no better between like cases than predicting no change. On Si its +1/0 levels were on average 0.31 eV too low (28%), and its 0/−1 levels 0.13 eV too high (12%). On SiC those of a C adatom over a second-layer C, which may not be the measured centre, were 2.01 eV too high (62%). Against 46 measured levels of main-group defects in bulk crystals, placed in the middle of such stacks' channels, HSE06 gave a value for 43, and was 0.13 eV off on average (7% of the gap). That missed our marks, but beat predicting no change between like cases. Against 24 measured levels of transition metals placed likewise, HSE06 was 0.18 eV off on average (13% of the gap). That passed our check. Against 9 measured levels in insulators, which are less surely assigned, HSE06 gave a value for 7, and was 0.54 eV off on average (8% of the insulator's calculated gap), mostly too low. That missed our marks, but beat predicting no change between like cases. Against 36 measured valence offsets at insulators, HSE06 was 0.73 eV off on average (36% of their size), mostly too low. That missed our marks, but beat predicting no change between like cases. HSE06's isotropic hyperfine couplings were a median of 22% from 9 measured ones. That missed our marks, but beat predicting no change between like cases. This stack's HSE06 barrier for holes from monoclinic HfO₂ into amorphous SiO₂, as a mean over its interfaces, is 0.44 eV (43%) under the median of 2 laboratories' measurements. A 4×4 k-mesh moved r²SCAN's formation energies of seven defects by up to 0.03 eV (about 1%) in a stack on Si that is 12 Å wide, and a Si vacancy's by 0.18 eV (about 5%) in one of 11 Å. The search for forms had one round unless the method says two, and it can miss a lower one, above all in a glass. After one round, a harder search put some charge over 0.1 eV lower in r²SCAN in 18 of 70 random defects, by 0.55 eV on average (19% of those formation energies) and up to 1.3. After two, a third round did so in 8 of 50 others, by 0.47 eV on average (23% of those formation energies) and up to 1.0. A state with fewer than two unpaired electrons had our DFT code's light search for lower electronic states, and its standard one lowered none of 180 such states. In 139 defects, VASP's r²SCAN levels on the same structures differed by 0.02 eV on average (0.8% of the first layer's HSE06 gap). In 73 cases drawn at random, a wider search from another seed found a passivated form over 0.1 eV lower in r²SCAN for 21, by up to 3.44 eV (74% of its binding energy). In 69 cases, VASP's r²SCAN binding energy on the same structures differed by 0.03 eV on average (0.5%).", "notes": ["In HSE06's charge +4 the passivant has left the vacancy's neighbours, and bonds only to O249 and O266. The vacancy has itself moved or spread, so that charge's energies and levels include a rearrangement, which the bare defect's may lack. ", "In HSE06's charge +3 the passivant has left the vacancy's neighbours, and bonds only to O245 and O149. That charge's energies and levels are those of the open vacancy with the passivant beside it.", "The lone interstitial: In HSE06's charge +1 it brings the new bond O207–H268. In HSE06's charge −1 it brings the new bond Si167–H268.", "Where a charge has rebonded, that goes into its binding and reaction energies too.", "At a level outside the gap of monoclinic HfO₂, one of the two charges would in time give its carrier to those bands. It stays at the defect here, since this thin cell's gap is wider or its own atoms hold it.", "Bare: In r²SCAN the search found a lower electronic state for charge −2, whose energy is given without a relaxation of its own.", "Bare: In HSE06's charge +2 every held start rebonded, so that the defect left the site at which it was made, or spread into the glass. A level to a charge that stayed includes that rearrangement, which needn't be undone when the carrier returns.", "Bare: In charge +2 the atoms ended in different forms in HSE06 and r²SCAN, so part of their difference is one of structure.", "With the passivant: In HSE06's charge +4 every held start rebonded, so that the defect left the site at which it was made, or spread into the glass. A level to a charge that stayed includes that rearrangement, which needn't be undone when the carrier returns.", "With the passivant: In r²SCAN charge +3 lies 1.41 eV lower, by its relaxation alone, once the defect has moved to a site nearby, which isn't counted here.", "With the passivant: In r²SCAN charge +2 lies 0.27 eV lower, by its relaxation alone, once the defect has moved to a site nearby, which isn't counted here.", "With the passivant: In HSE06 these atoms have left their sites in the clean stack, by up to 2.1 Å: in charge +2 and +1, O138. The energies and levels of such a charge include that rearrangement.", "The interstitial H that some binding energies count from isn't at the named place in every charge. In HSE06 its charge +1 lies 1.3 Å into the amorphous SiO₂."], "conventions": "Edges, levels and orbitals count from each functional's own valence edge of monoclinic HfO₂, where that layer comes nearest to the bare defect, though a lone interstitial inside that layer counts from the edge at its own place. A built-in field makes that edge vary with depth, which moves any energy that changes the charge. A binding energy is what it takes to remove the passivant, and a reaction energy is negative where passivation gives energy off. An energy at an edge or at mid-gap has the Fermi level there in monoclinic HfO₂, and each defect in its lowest held charge. Atoms keep their numbers in the clean stack, added ones follow those, and z runs across the layers. Each near atom is at its periodic image nearest the defect, so a bond may cross the cell's edge. An IAO charge is an atom's charge in our DFT code's intrinsic atomic orbitals.", "band_edges_eV": {"HSE06": {"monoclinic HfO₂": {"valence": 0.0, "conduction": 5.68}, "amorphous SiO₂": {"valence": -0.54, "conduction": 6.93}}, "HISS": {"monoclinic HfO₂": {"valence": 0.0, "conduction": 6.51}, "amorphous SiO₂": {"valence": -0.62, "conduction": 7.92}}, "TASK": {"monoclinic HfO₂": {"valence": 0.0, "conduction": 5.51}, "amorphous SiO₂": {"valence": -0.47, "conduction": 8.03}}, "r²SCAN": {"monoclinic HfO₂": {"valence": 0.0, "conduction": 4.58}, "amorphous SiO₂": {"valence": -0.45, "conduction": 5.92}}, "G₀W₀ from HSE06, in the bulk crystal, on HSE06's scale, with no like correction to the defect's levels": {"known_error": "G₀W₀'s edges aren't shown to be better than the hybrids'. It has no vertex terms or vibrations, its gap of Si is 1.41 eV, or 26% over the 1.12 measured at room temperature, and a start from r²SCAN made seven crystals' gaps 6 to 15% narrower.", "monoclinic HfO₂": {"valence": -0.84, "conduction": 5.76}}}, "binding_energy_eV": {"against 2 free H atoms": {"with both in charge +2": {"HSE06": 3.44, "HISS": 3.43}, "with both in charge +1": {"HSE06": 5.3, "HISS": 5.3, "r²SCAN": 5.32}, "with both in charge 0": {"HSE06": 5.39, "HISS": 5.61, "r²SCAN": 5.61}, "with both in charge −1": {"HSE06": 5.45, "HISS": 5.58, "r²SCAN": 5.63}, "with both in charge −2": {"HSE06": 6.14, "HISS": 6.26, "r²SCAN": 6.3}, "at the valence edge": {"HSE06": 10.03, "HISS": 11.22, "r²SCAN": 9.25}, "at mid-gap": {"HSE06": 4.34, "HISS": 4.71}, "at the conduction edge": {"HSE06": 6.14, "HISS": 6.26, "r²SCAN": 6.09}}, "against 2 separate atoms of interstitial H, as found at one place 3.2 Å into the amorphous SiO₂": {"at the valence edge, where HSE06 gives that the charge +1": {"HSE06": -1.96}, "at mid-gap, where HSE06 gives that the charge +1": {"HSE06": -1.96}, "at the conduction edge, where HSE06 gives that the charge −1": {"HSE06": 1.69, "r²SCAN": 1.97}}}, "reaction_energy_at_mid-gap_eV": {"exchanging atoms with H₂ molecules": {"HSE06": 0.19, "HISS": -0.18}}, "effect on the gap of monoclinic HfO₂": {"bare, it has a deep level in the gap, with a charge that has rebonded; with the passivant, it has a deep level in the gap, with a charge that has rebonded, but in charge +4 the passivant has left the vacancy": ["HSE06", "HISS", "TASK", "r²SCAN"]}, "lowest_held_charges_as_the_Fermi_level_rises_through_that_gap": {"bare": {"HSE06": ["+2", "0", "−1", "−2"], "HISS": ["+2", "0", "−1", "−2"], "TASK": ["+2", "0", "−1"], "r²SCAN": ["+2", "0", "−1"]}, "passivated": {"HSE06": ["+4", "+2", "0", "−2"], "HISS": ["+4", "+2", "0", "−2"], "TASK": ["+4", "+2", "0", "−1", "−2"], "r²SCAN": ["+4", "+2", "0", "−2"]}}, "charge_transition_levels_eV": {"bare": {"+2/+1, which are never the lowest together in HSE06": {"HSE06": 6.41, "HISS": 7.07, "TASK": 6.78}, "+2/0": {"HSE06": 4.54, "HISS": 5.19, "TASK": 4.63, "r²SCAN": 3.39}, "+1/0, which are never the lowest together in HSE06": {"HSE06": 2.66, "HISS": 3.3, "TASK": 2.47, "r²SCAN": 1.97}, "0/−1": {"HSE06": 5.32, "HISS": 6.02, "TASK": 4.92, "r²SCAN": 4.47}, "−1/−2": {"HSE06": 5.57, "HISS": 6.29, "TASK": 5.62, "r²SCAN": 4.79}}, "passivated": {"+4/+3, which are never the lowest together in HSE06": {"HSE06": 5.8, "HISS": 6.38, "TASK": 6.44, "r²SCAN": 4.95}, "+4/+2": {"HSE06": 3.29, "HISS": 3.89, "TASK": 2.98, "r²SCAN": 2.5}, "+3/+2, which are never the lowest together in HSE06": {"HSE06": 0.79, "HISS": 1.41, "TASK": -0.48, "r²SCAN": 0.05}, "+2/+1, which are never the lowest together in HSE06": {"HSE06": 4.55, "HISS": 5.2, "r²SCAN": 3.73}, "+2/0": {"HSE06": 3.56, "HISS": 4.1, "TASK": 3.27, "r²SCAN": 2.71}, "+1/0, which are never the lowest together in HSE06": {"HSE06": 2.57, "HISS": 2.99, "TASK": 2.29, "r²SCAN": 1.68}, "0/−1, which are never the lowest together in HSE06": {"HSE06": 5.27, "HISS": 6.05, "TASK": 4.65, "r²SCAN": 4.45}, "0/−2": {"HSE06": 5.07, "HISS": 5.83, "TASK": 4.71, "r²SCAN": 4.29}, "−1/−2, which are never the lowest together in HSE06": {"HSE06": 4.88, "HISS": 5.62, "TASK": 4.77, "r²SCAN": 4.12}}}, "agreement_of_the_functionals": {"spread_of_the_binding_energy_at_mid-gap": "0.37 eV, or 9% of HSE06's binding energy", "all_give_the_reaction_with_the_elements_one_sign": false}, "bare_at_mid-gap_in_HSE06": [{"charge": "+2", "net_spin_moment_mu_B": 0, "atoms": [{"atom": "Si152", "bonds_angstrom": {"O145": 1.59, "O237": 1.622, "O265": 1.639, "O233": 1.662}, "bond_angles_degrees": [96.3, 103.7, 104.7, 109.6, 114.4, 124.2], "iao_charge": 1.78, "iao_charge_in_the_clean_stack": 1.76}, {"atom": "Hf46", "bonds_angstrom": {"O249": 1.921, "O145": 2.011, "O122": 2.026, "O149": 2.136, "O118": 2.19, "O106": 2.344}, "iao_charge": 1.57, "iao_charge_in_the_clean_stack": 1.56}, {"atom": "Hf41", "bonds_angstrom": {"O105": 2.038, "O130": 2.073, "O94": 2.085, "O138": 2.133, "O116": 2.18, "O233": 2.251, "O265": 2.477}, "iao_charge": 1.59, "iao_charge_in_the_clean_stack": 1.59}, {"atom": "Hf36", "bonds_angstrom": {"O88": 1.98, "O92": 2.051, "O73": 2.083, "O106": 2.09, "O122": 2.116, "O62": 2.199}, "iao_charge": 1.53, "iao_charge_in_the_clean_stack": 1.55}, {"atom": "O117", "bonds_angstrom": {"Hf45": 2.076, "Hf47": 2.084, "Hf31": 2.449}, "bond_angles_degrees": [99.1, 121.5, 125.5], "iao_charge": -0.84, "iao_charge_in_the_clean_stack": -0.84}, {"atom": "O145", "bonds_angstrom": {"Si152": 1.59, "Hf46": 2.011}, "bond_angles_degrees": [142.3], "iao_charge": -0.86, "iao_charge_in_the_clean_stack": -0.86}, {"atom": "Hf42", "bonds_angstrom": {"O241": 1.92, "O122": 1.976, "O92": 2.052, "O244": 2.078, "O114": 2.144, "O109": 2.317}, "iao_charge": 1.52, "iao_charge_in_the_clean_stack": 1.53}, {"atom": "O233", "bonds_angstrom": {"Si152": 1.662, "Hf48": 2.119, "Hf41": 2.251}, "bond_angles_degrees": [102.4, 105.5, 143.0], "iao_charge": -0.87, "iao_charge_in_the_clean_stack": -0.86}], "distances_across_the_defect_angstrom": {"Si152–Hf41": 3.07, "Si152–Hf46": 3.41, "Hf46–Hf41": 4.19}, "new_bonds_angstrom": {"Hf41–O138": 2.13, "Hf41–O233": 2.25, "Hf46–O145": 2.01, "Hf48–O244": 2.27, "Si152–O265": 1.64}, "broken_bonds_angstrom": {"Hf36–O117": 2.85, "Hf41–O145": 3.65, "Hf42–O233": 4.14, "Hf45–O138": 4.01, "Hf47–O265": 4.68, "Hf48–O145": 3.96, "Hf49–O244": 3.57}, "largest_move_of_a_host_atom_angstrom": {"within 5 Å": 3.01, "beyond": 0.58}, "included_correction_for_periodic_images_eV": 0.21}], "passivated_in_HSE06": [{"charge": "+4", "net_spin_moment_mu_B": 0, "atoms": [{"atom": "H268", "bonds_angstrom": {"O249": 0.978}, "iao_charge": 0.4}, {"atom": "H269", "bonds_angstrom": {"O266": 0.966}, "iao_charge": 0.45}, {"atom": "Si152", "bonds_angstrom": {"O145": 1.597, "O237": 1.615, "O265": 1.645, "O233": 1.662}, "bond_angles_degrees": [96.5, 101.9, 104.5, 108.0, 115.4, 125.9], "iao_charge": 1.78, "iao_charge_in_the_clean_stack": 1.76}, {"atom": "Hf46", "bonds_angstrom": {"O145": 1.999, "O122": 2.001, "O249": 2.086, "O149": 2.107, "O118": 2.121, "O106": 2.258}, "iao_charge": 1.63, "iao_charge_in_the_clean_stack": 1.56}, {"atom": "Hf41", "bonds_angstrom": {"O105": 2.022, "O94": 2.052, "O130": 2.091, "O138": 2.168, "O116": 2.169, "O233": 2.247, "O265": 2.558}, "iao_charge": 1.58, "iao_charge_in_the_clean_stack": 1.59}, {"atom": "O145", "bonds_angstrom": {"Si152": 1.597, "Hf46": 1.999}, "bond_angles_degrees": [141.5], "iao_charge": -0.85, "iao_charge_in_the_clean_stack": -0.86}, {"atom": "Hf42", "bonds_angstrom": {"O241": 1.928, "O122": 1.981, "O92": 2.042, "O244": 2.073, "O114": 2.128, "O109": 2.299}, "iao_charge": 1.52, "iao_charge_in_the_clean_stack": 1.53}, {"atom": "O233", "bonds_angstrom": {"Si152": 1.662, "Hf48": 2.137, "Hf41": 2.247}, "bond_angles_degrees": [104.6, 104.9, 141.4], "iao_charge": -0.87, "iao_charge_in_the_clean_stack": -0.86}], "distances_across_the_defect_angstrom": {"Si152–Hf41": 3.11, "Si152–Hf46": 3.4, "Hf46–Hf41": 4.1}, "new_bonds_angstrom": {"Hf41–O138": 2.17, "Hf41–O233": 2.25, "Hf46–O145": 2.0, "Hf48–O244": 2.27, "Si152–O265": 1.64, "O249–H268": 0.98, "O266–H269": 0.97}, "broken_bonds_angstrom": {"Hf41–O145": 3.66, "Hf42–O233": 4.16, "Hf45–O138": 3.95, "Hf47–O265": 4.74, "Hf48–O145": 3.96, "Hf49–O244": 3.6}, "largest_move_of_a_host_atom_angstrom": {"within 5 Å": 3.01, "beyond": 0.61}, "included_correction_for_periodic_images_eV": 1.02, "near_atoms_angstrom": {"O145": [-0.44, -0.84, 0.52], "Si152": [-0.92, 0.52, 1.2], "O265": [0.34, 1.53, 0.89], "Hf46": [0.77, -1.53, -0.92], "O233": [-1.97, 1.19, 0.09], "O149": [2.46, -1.0, 0.23], "Hf41": [-0.64, 2.3, -1.34], "O122": [-0.92, -2.06, -1.84], "O94": [-0.2, 0.97, -2.84], "O118": [2.08, -0.5, -2.24], "O237": [-1.34, 0.71, 2.74], "O130": [1.42, 2.5, -1.59], "O211": [1.33, -1.94, 2.47], "O249": [0.85, -3.41, -0.02], "Si161": [2.71, -1.77, 1.63], "H268": [0.37, -3.54, 0.82], "O138": [-0.22, 3.83, 0.14], "O244": [-3.61, -1.31, -0.05], "O116": [-2.55, 1.89, -2.3], "Hf48": [-3.73, 0.73, -1.03], "O266": [2.27, 3.19, 1.0], "Hf42": [-2.81, -2.57, -1.49], "O106": [1.34, -2.97, -2.56], "O109": [-3.2, -0.59, -2.6], "Hf40": [1.79, 1.39, -3.51], "H269": [2.82, 3.02, 1.78], "Si163": [0.81, -3.2, 3.38], "O105": [-0.94, 3.92, -2.52], "O241": [-2.67, -4.23, -0.53], "O92": [-2.47, -3.5, -3.27], "O114": [-4.74, -2.82, -2.35]}}, {"charge": "+3", "net_spin_moment_mu_B": 1, "atoms": [{"atom": "H268", "bonds_angstrom": {"O245": 0.963}, "iao_charge": 0.42}, {"atom": "H269", "bonds_angstrom": {"O149": 0.962}, "iao_charge": 0.43}, {"atom": "Si152", "bonds_angstrom": {"O237": 1.614, "O145": 1.646, "O233": 1.657}, "bond_angles_degrees": [93.2, 112.4, 117.1], "iao_charge": 1.36, "iao_charge_in_the_clean_stack": 1.76}, {"atom": "Hf46", "bonds_angstrom": {"O122": 1.944, "O249": 2.012, "O118": 2.031, "O106": 2.033, "O149": 2.167, "O94": 2.471}, "iao_charge": 1.54, "iao_charge_in_the_clean_stack": 1.56}, {"atom": "Hf41", "bonds_angstrom": {"O130": 2.021, "O265": 2.029, "O105": 2.053, "O145": 2.095, "O116": 2.124, "O94": 2.136}, "iao_charge": 1.55, "iao_charge_in_the_clean_stack": 1.59}, {"atom": "Hf44", "bonds_angstrom": {"O191": 1.92, "O121": 2.008, "O97": 2.055, "O118": 2.084, "O135": 2.157, "O104": 2.264}, "iao_charge": 1.53, "iao_charge_in_the_clean_stack": 1.54}, {"atom": "O149", "bonds_angstrom": {"H269": 0.962, "Si161": 1.798, "Hf46": 2.167}, "bond_angles_degrees": [100.7, 113.3, 144.4], "iao_charge": -0.77, "iao_charge_in_the_clean_stack": -0.86}], "distances_across_the_defect_angstrom": {"Si152–Hf46": 3.51, "Si152–Hf41": 3.58, "Hf46–Hf41": 3.83}, "new_bonds_angstrom": {"Hf45–O146": 2.67, "Hf46–O94": 2.47, "O149–H269": 0.96, "Si161–O249": 1.73, "O245–H268": 0.96}, "broken_bonds_angstrom": {"Hf44–O149": 3.28}, "largest_move_of_a_host_atom_angstrom": {"within 5 Å": 0.91, "beyond": 0.41}, "hirshfeld_spins": {"Si152": 0.57}, "hyperfine_couplings_MHz": [{"atom": "Si152", "isotope": "Si-29", "isotropic": -994.0, "principal_values": [-1103.5, -939.3, -939.1]}, {"atom": "O237", "isotope": "O-17", "isotropic": -71.2, "principal_values": [-89.4, -62.7, -61.6]}, {"atom": "O145", "isotope": "O-17", "isotropic": -56.0, "principal_values": [-83.3, -42.9, -41.8]}, {"atom": "O233", "isotope": "O-17", "isotropic": -47.7, "principal_values": [-69.0, -37.5, -36.7]}], "localised_orbitals": [{"eV": 0.53, "spin": "up", "filling": 1.0, "share_on_the_near_atoms": 0.82, "largest_shares": {"Si152": 0.51, "O145": 0.1, "O233": 0.08}}, {"eV": 3.48, "spin": "down", "filling": 0.0, "share_on_the_near_atoms": 0.81, "largest_shares": {"Si152": 0.44, "O145": 0.1, "Hf46": 0.08}}, {"spin": "up", "filling": 0.0, "share_on_the_near_atoms": 0.62, "largest_shares": {"Hf46": 0.24, "Hf41": 0.13, "O94": 0.07, "O145": 0.06}}, {"eV": 4.87, "spin": "down", "filling": 0.0, "share_on_the_near_atoms": 0.54, "largest_shares": {"Hf46": 0.21, "Hf41": 0.12, "O94": 0.06, "Hf48": 0.05}}], "included_correction_for_periodic_images_eV": 0.58}, {"charge": "+2", "net_spin_moment_mu_B": 0, "atoms": [{"atom": "H268", "bonds_angstrom": {"O265": 0.984}, "iao_charge": 0.4}, {"atom": "H269", "bonds_angstrom": {"Si152": 1.474, "Hf46": 2.3}, "bond_angles_degrees": [144.9], "iao_charge": -0.21}, {"atom": "Si152", "bonds_angstrom": {"H269": 1.474, "O237": 1.608, "O145": 1.642, "O233": 1.675}, "bond_angles_degrees": [91.5, 97.9, 112.3, 112.5, 118.1, 122.3], "iao_charge": 1.58, "iao_charge_in_the_clean_stack": 1.76}, {"atom": "Hf46", "bonds_angstrom": {"O249": 1.905, "O122": 1.972, "O149": 2.085, "O106": 2.119, "O118": 2.131, "H269": 2.3}, "iao_charge": 1.52, "iao_charge_in_the_clean_stack": 1.56}, {"atom": "Hf41", "bonds_angstrom": {"O105": 2.025, "O130": 2.06, "O94": 2.074, "O138": 2.116, "O145": 2.118, "O116": 2.23, "O265": 2.504}, "iao_charge": 1.56, "iao_charge_in_the_clean_stack": 1.59}, {"atom": "Hf44", "bonds_angstrom": {"O191": 1.919, "O121": 2.037, "O97": 2.07, "O118": 2.103, "O135": 2.141, "O104": 2.262}, "iao_charge": 1.53, "iao_charge_in_the_clean_stack": 1.54}, {"atom": "O149", "bonds_angstrom": {"Si161": 1.621, "Hf46": 2.085}, "bond_angles_degrees": [113.9], "iao_charge": -0.88, "iao_charge_in_the_clean_stack": -0.86}, {"atom": "Hf45", "bonds_angstrom": {"O249": 1.963, "O124": 2.04, "O255": 2.055, "O117": 2.081, "O98": 2.092, "O106": 2.259}, "iao_charge": 1.53, "iao_charge_in_the_clean_stack": 1.57}], "distances_across_the_defect_angstrom": {"Si152–Hf41": 3.34, "Si152–Hf46": 3.61, "Hf46–Hf41": 4.31}, "new_bonds_angstrom": {"Hf41–O138": 2.12, "Hf46–H269": 2.3, "Si152–H269": 1.47, "O265–H268": 0.98}, "broken_bonds_angstrom": {"Hf44–O149": 2.99, "Hf45–O138": 3.99, "Hf47–O265": 4.77}, "largest_move_of_a_host_atom_angstrom": {"within 5 Å": 2.33, "beyond": 0.48}, "included_correction_for_periodic_images_eV": 0.18}, {"charge": "+1", "net_spin_moment_mu_B": 1, "atoms": [{"atom": "H268", "bonds_angstrom": {"O265": 0.986}, "iao_charge": 0.4}, {"atom": "H269", "bonds_angstrom": {"Si152": 1.479, "Hf46": 2.284}, "bond_angles_degrees": [130.0], "iao_charge": -0.19}, {"atom": "Si152", "bonds_angstrom": {"H269": 1.479, "O237": 1.629, "O145": 1.653, "O233": 1.697}, "bond_angles_degrees": [91.2, 97.1, 106.7, 107.4, 116.7, 136.4], "iao_charge": 1.5, "iao_charge_in_the_clean_stack": 1.76}, {"atom": "Hf46", "bonds_angstrom": {"O249": 1.953, "O122": 1.988, "O149": 2.099, "O118": 2.113, "O106": 2.192, "H269": 2.284}, "iao_charge": 1.37, "iao_charge_in_the_clean_stack": 1.56}, {"atom": "Hf41", "bonds_angstrom": {"O130": 2.065, "O145": 2.126, "O94": 2.135, "O138": 2.152, "O105": 2.178, "O116": 2.226, "O265": 2.469}, "iao_charge": 1.37, "iao_charge_in_the_clean_stack": 1.59}, {"atom": "Hf44", "bonds_angstrom": {"O191": 1.919, "O121": 2.038, "O97": 2.074, "O118": 2.114, "O135": 2.139, "O104": 2.263}, "iao_charge": 1.53, "iao_charge_in_the_clean_stack": 1.54}, {"atom": "O149", "bonds_angstrom": {"Si161": 1.619, "Hf46": 2.099}, "bond_angles_degrees": [114.6], "iao_charge": -0.88, "iao_charge_in_the_clean_stack": -0.86}, {"atom": "Hf45", "bonds_angstrom": {"O249": 1.953, "O124": 2.05, "O255": 2.076, "O117": 2.083, "O98": 2.133, "O106": 2.241}, "iao_charge": 1.53, "iao_charge_in_the_clean_stack": 1.57}], "distances_across_the_defect_angstrom": {"Si152–Hf41": 3.16, "Si152–Hf46": 3.43, "Hf46–Hf41": 3.92}, "new_bonds_angstrom": {"Hf41–O138": 2.15, "Hf46–H269": 2.28, "Si152–H269": 1.48, "O265–H268": 0.99}, "broken_bonds_angstrom": {"Hf44–O149": 2.92, "Hf45–O138": 4.1, "Hf47–O265": 4.73}, "largest_move_of_a_host_atom_angstrom": {"within 5 Å": 2.35, "beyond": 0.44}, "hirshfeld_spins": {"Hf41": 0.32, "Hf46": 0.26, "Si152": 0.08, "O94": 0.05}, "hyperfine_couplings_MHz": [{"atom": "Hf41", "isotope": "Hf-177", "isotropic": 144.3, "principal_values": [131.0, 138.8, 163.3]}, {"atom": "Hf46", "isotope": "Hf-177", "isotropic": 133.3, "principal_values": [119.6, 123.0, 157.3]}, {"atom": "H269", "isotope": "H-1", "isotropic": 37.2, "principal_values": [31.4, 34.6, 45.5]}, {"atom": "O94", "isotope": "O-17", "isotropic": -20.9, "principal_values": [-33.8, -14.5, -14.5]}], "localised_orbitals": [{"eV": 3.57, "spin": "up", "filling": 1.0, "share_on_the_near_atoms": 0.9, "largest_shares": {"Hf41": 0.26, "Hf46": 0.19, "O94": 0.09, "H269": 0.09}}, {"eV": 5.54, "spin": "down", "filling": 0.0, "share_on_the_near_atoms": 0.64, "largest_shares": {"Hf41": 0.19, "Hf46": 0.13, "H269": 0.06, "O94": 0.06}}], "included_correction_for_periodic_images_eV": 0.04}, {"charge": "0", "net_spin_moment_mu_B": 0, "atoms": [{"atom": "H268", "bonds_angstrom": {"Si152": 1.454}, "iao_charge": -0.17}, {"atom": "H269", "bonds_angstrom": {"Hf41": 1.974, "Hf46": 2.022}, "bond_angles_degrees": [159.5], "iao_charge": -0.36}, {"atom": "Si152", "bonds_angstrom": {"H268": 1.454, "O237": 1.624, "O145": 1.628, "O233": 1.662}, "bond_angles_degrees": [93.0, 105.6, 109.4, 109.8, 119.4, 120.2], "iao_charge": 1.54, "iao_charge_in_the_clean_stack": 1.76}, {"atom": "Hf46", "bonds_angstrom": {"O249": 1.949, "O122": 1.998, "H269": 2.022, "O149": 2.073, "O118": 2.104, "O106": 2.124}, "iao_charge": 1.47, "iao_charge_in_the_clean_stack": 1.56}, {"atom": "Hf41", "bonds_angstrom": {"H269": 1.974, "O265": 2.013, "O130": 2.071, "O94": 2.136, "O145": 2.149, "O116": 2.169, "O105": 2.173}, "iao_charge": 1.51, "iao_charge_in_the_clean_stack": 1.59}], "distances_across_the_defect_angstrom": {"Si152–Hf41": 3.37, "Si152–Hf46": 3.61, "Hf46–Hf41": 3.93}, "new_bonds_angstrom": {"Hf41–H269": 1.97, "Hf46–H269": 2.02, "Si152–H268": 1.45}, "largest_move_of_a_host_atom_angstrom": {"within 5 Å": 0.41, "beyond": 0.38}, "localised_orbitals": [{"eV": 0.41, "spin": "both", "filling": 1.0, "share_on_the_near_atoms": 0.85, "largest_shares": {"H269": 0.37, "O249": 0.12, "O94": 0.08}}], "included_correction_for_periodic_images_eV": 0.0}, {"charge": "−1", "net_spin_moment_mu_B": 1, "atoms": [{"atom": "H268", "bonds_angstrom": {"Si152": 1.472}, "iao_charge": -0.14}, {"atom": "H269", "bonds_angstrom": {"Si152": 1.484}, "iao_charge": -0.18}, {"atom": "Si152", "bonds_angstrom": {"H268": 1.472, "H269": 1.484, "O237": 1.639, "O145": 1.66}, "bond_angles_degrees": [105.8, 107.2, 109.2, 110.1, 111.9, 112.6], "iao_charge": 1.19, "iao_charge_in_the_clean_stack": 1.76}, {"atom": "Hf46", "bonds_angstrom": {"O249": 1.944, "O122": 2.002, "O149": 2.092, "O118": 2.116, "O106": 2.14}, "iao_charge": 1.38, "iao_charge_in_the_clean_stack": 1.56}, {"atom": "Hf41", "bonds_angstrom": {"O265": 2.022, "O130": 2.084, "O94": 2.128, "O116": 2.135, "O145": 2.136, "O105": 2.217}, "iao_charge": 1.38, "iao_charge_in_the_clean_stack": 1.59}, {"atom": "O233", "bonds_angstrom": {"Si189": 1.802, "Hf48": 2.01, "Hf42": 2.062}, "bond_angles_degrees": [108.8, 108.9, 112.8], "iao_charge": -0.79, "iao_charge_in_the_clean_stack": -0.86}], "distances_across_the_defect_angstrom": {"Si152–Hf41": 3.16, "Si152–Hf46": 3.63, "Hf46–Hf41": 3.88}, "new_bonds_angstrom": {"Si152–H268": 1.47, "Si152–H269": 1.48, "Si189–O233": 1.8}, "broken_bonds_angstrom": {"Si152–O233": 2.99}, "largest_move_of_a_host_atom_angstrom": {"within 5 Å": 0.89, "beyond": 0.33}, "hirshfeld_spins": {"Hf41": 0.33, "Hf46": 0.29, "Si152": 0.09}, "hyperfine_couplings_MHz": [{"atom": "Hf41", "isotope": "Hf-177", "isotropic": 227.9, "principal_values": [214.6, 219.5, 249.7]}, {"atom": "Hf46", "isotope": "Hf-177", "isotropic": 205.1, "principal_values": [189.7, 191.8, 233.8]}, {"atom": "Si152", "isotope": "Si-29", "isotropic": -53.9, "principal_values": [-56.5, -52.6, -52.5]}, {"atom": "O94", "isotope": "O-17", "isotropic": -17.8, "principal_values": [-25.2, -14.2, -13.9]}], "localised_orbitals": [{"eV": 4.19, "spin": "up", "filling": 1.0, "share_on_the_near_atoms": 0.92, "largest_shares": {"Hf41": 0.26, "Hf46": 0.23, "O145": 0.07, "O94": 0.06}}, {"eV": 6.31, "spin": "down", "filling": 0.0, "share_on_the_near_atoms": 0.58, "largest_shares": {"Hf41": 0.17, "Hf46": 0.14, "H269": 0.04, "H268": 0.04}}], "included_correction_for_periodic_images_eV": 0.09}, {"charge": "−2", "net_spin_moment_mu_B": 0, "atoms": [{"atom": "H268", "bonds_angstrom": {"Si152": 1.505}, "iao_charge": -0.17}, {"atom": "H269", "bonds_angstrom": {"Hf41": 1.922, "Hf46": 2.006}, "bond_angles_degrees": [152.6], "iao_charge": -0.29}, {"atom": "Si152", "bonds_angstrom": {"H268": 1.505, "O237": 1.718, "O145": 1.758}, "bond_angles_degrees": [95.7, 99.6, 102.5], "iao_charge": 0.71, "iao_charge_in_the_clean_stack": 1.76}, {"atom": "Hf46", "bonds_angstrom": {"O249": 1.963, "H269": 2.006, "O122": 2.018, "O149": 2.121, "O118": 2.199, "O106": 2.342}, "iao_charge": 1.36, "iao_charge_in_the_clean_stack": 1.56}, {"atom": "Hf41", "bonds_angstrom": {"H269": 1.922, "O265": 2.021, "O145": 2.081, "O130": 2.114, "O94": 2.135, "O116": 2.159, "O105": 2.24}, "iao_charge": 1.46, "iao_charge_in_the_clean_stack": 1.59}, {"atom": "O233", "bonds_angstrom": {"Si189": 1.786, "Hf48": 2.016, "Hf42": 2.05}, "bond_angles_degrees": [109.5, 110.3, 113.5], "iao_charge": -0.78, "iao_charge_in_the_clean_stack": -0.86}], "distances_across_the_defect_angstrom": {"Si152–Hf46": 2.95, "Si152–Hf41": 3.11, "Hf46–Hf41": 3.82}, "new_bonds_angstrom": {"Hf41–H269": 1.92, "Hf46–H269": 2.01, "Si152–H268": 1.5, "Si189–O233": 1.79}, "broken_bonds_angstrom": {"Si152–O233": 2.92}, "largest_move_of_a_host_atom_angstrom": {"within 5 Å": 0.88, "beyond": 0.37}, "localised_orbitals": [{"eV": 1.36, "spin": "both", "filling": 1.0, "share_on_the_near_atoms": 0.82, "largest_shares": {"H269": 0.32, "H268": 0.17, "O249": 0.08, "O145": 0.07}}, {"eV": 3.59, "spin": "both", "filling": 1.0, "share_on_the_near_atoms": 0.94, "largest_shares": {"Si152": 0.42, "Hf46": 0.13, "H268": 0.11}}], "included_correction_for_periodic_images_eV": 0.33}], "hydrogen's_vibrations_in_r²SCAN": {"charge": "+4", "stretches_with_only_that_bond's_atoms_moving_per_cm": [{"bond": "O266–H269", "length_angstrom": 0.969, "with_H": {"harmonic": 3716, "anharmonic_fundamental": 3545}, "with_D": {"harmonic": 2705, "anharmonic_fundamental": 2614}}], "harmonic_modes_of_its_H_with_all_other_atoms_held_per_cm": [403, 729, 930, 1017, 3275, 3611], "their_zero_point_energy_eV": {"H": 0.618, "D": 0.437}}, "higher_forms_with_the_passivant": {"charge +4": {"r²SCAN": [{"eV_higher": 0.85, "net_spin_moment_mu_B": 0, "new_bonds_angstrom": {"Hf41–O233": 2.29, "Hf46–O145": 2.51, "Hf48–O244": 2.27, "O133–Si171": 1.96, "O145–H268": 0.99, "Si152–O265": 1.67, "O249–H269": 0.98}, "broken_bonds_angstrom": {"Hf41–O145": 3.51, "Hf42–O233": 3.98, "Hf47–O265": 3.75, "Hf48–O145": 4.3, "Hf49–O244": 3.68}}, {"eV_higher": 1.53, "net_spin_moment_mu_B": 0, "new_bonds_angstrom": {"Hf45–O146": 2.52, "Hf46–O94": 2.2, "O133–Si171": 2.1, "O149–Si152": 1.7, "O149–H269": 0.97, "Si161–O249": 1.6, "O245–H268": 0.97}, "broken_bonds_angstrom": {"Hf44–O149": 4.65, "O149–Si161": 3.03}}, {"eV_higher": 1.7, "net_spin_moment_mu_B": 0, "new_bonds_angstrom": {"Hf46–O145": 2.4, "Hf48–O244": 2.19, "O133–Si171": 2.01, "Si152–O265": 1.69, "O233–H269": 0.97, "O266–H268": 0.97}, "broken_bonds_angstrom": {"Hf42–O233": 4.54, "Hf47–O265": 3.57, "Hf48–O145": 3.6, "Hf49–O244": 3.69}}, {"eV_higher": 2.57, "net_spin_moment_mu_B": 0, "new_bonds_angstrom": {"Hf36–H269": 2.31, "Hf46–O145": 2.33, "Hf48–O244": 2.2, "O122–H269": 1.0, "O133–Si171": 1.98, "Si152–O265": 1.68, "O233–H268": 0.97}, "broken_bonds_angstrom": {"Hf42–O233": 4.54, "Hf47–O265": 3.51, "Hf48–O145": 3.69, "Hf49–O244": 3.76}}, {"eV_higher": 4.19, "net_spin_moment_mu_B": 0, "new_bonds_angstrom": {"Hf46–O145": 2.47, "O149–H269": 0.97, "O265–H268": 1.01}, "broken_bonds_angstrom": {"Hf44–O149": 2.84, "Hf47–O265": 3.06, "Hf48–O145": 3.93}}]}, "charge +3": {"r²SCAN": [{"eV_higher": 0.54, "net_spin_moment_mu_B": 1, "new_bonds_angstrom": {"Hf45–O146": 2.52, "Hf46–O94": 2.36, "O133–Si171": 2.04, "O149–H269": 0.96, "Si161–O249": 1.6, "O265–H268": 0.97}, "broken_bonds_angstrom": {"O149–Si161": 3.2}}, {"eV_higher": 1.01, "net_spin_moment_mu_B": 1, "new_bonds_angstrom": {"Hf45–O146": 2.6, "Hf46–O94": 2.35, "O133–Si171": 2.04, "O145–H268": 0.99, "O149–H269": 0.97, "Si161–O249": 1.71}, "broken_bonds_angstrom": {"Hf44–O149": 3.37}}]}, "charge +2": {"r²SCAN": [{"eV_higher": 0.27, "net_spin_moment_mu_B": 0, "new_bonds_angstrom": {"Hf46–H269": 2.34, "Si152–H269": 1.47, "O245–H268": 0.97}}, {"eV_higher": 0.69, "net_spin_moment_mu_B": 0, "new_bonds_angstrom": {"Hf46–H269": 2.39, "Si152–H269": 1.47, "O265–H268": 0.97}}, {"eV_higher": 1.07, "net_spin_moment_mu_B": 0, "new_bonds_angstrom": {"O145–H268": 0.98, "Si152–H269": 1.48}, "broken_bonds_angstrom": {"Hf41–O145": 3.09, "Hf47–O265": 2.89}}, {"eV_higher": 1.38, "net_spin_moment_mu_B": 0, "new_bonds_angstrom": {"Hf46–Si152": 3.05, "O149–H269": 0.97, "Si161–O249": 1.79, "O245–H268": 0.97}, "broken_bonds_angstrom": {"Hf44–O149": 2.96}}, {"eV_higher": 1.6, "net_spin_moment_mu_B": 0, "new_bonds_angstrom": {"Hf46–Si152": 3.09, "O149–H269": 0.96, "Si161–O249": 1.76, "O266–H268": 0.97}, "broken_bonds_angstrom": {"Hf44–O149": 3.03}}, {"eV_higher": 1.67, "net_spin_moment_mu_B": 0, "new_bonds_angstrom": {"Hf46–Si152": 3.12, "O145–H269": 0.97, "O249–H268": 0.97}}, {"eV_higher": 1.79, "net_spin_moment_mu_B": 0, "new_bonds_angstrom": {"Hf46–Si152": 3.11, "O149–H269": 0.97, "Si161–O249": 1.79, "O265–H268": 0.97}, "broken_bonds_angstrom": {"Hf44–O149": 3.02, "Hf47–O265": 2.83}}]}, "charge +1": {"r²SCAN": [{"eV_higher": 0.6, "net_spin_moment_mu_B": 1, "new_bonds_angstrom": {"Hf46–H269": 2.4, "Si152–H269": 1.46, "O265–H268": 0.97}}, {"eV_higher": 0.67, "net_spin_moment_mu_B": 1, "new_bonds_angstrom": {"Hf41–H269": 2.09, "Hf46–H269": 2.08, "O265–H268": 0.97}}, {"eV_higher": 0.87, "net_spin_moment_mu_B": 1, "new_bonds_angstrom": {"O145–H268": 0.99, "Si152–H269": 1.46}, "broken_bonds_angstrom": {"Hf41–O145": 2.94}}, {"eV_higher": 1.08, "net_spin_moment_mu_B": 1, "new_bonds_angstrom": {"Hf46–Si152": 2.88, "O249–H268": 0.97, "O266–H269": 0.96}}, {"eV_higher": 1.19, "net_spin_moment_mu_B": 1, "new_bonds_angstrom": {"Hf41–H269": 2.15, "Hf46–H268": 2.43, "Hf46–H269": 2.2, "Si152–H268": 1.47}}, {"eV_higher": 1.57, "net_spin_moment_mu_B": 1, "new_bonds_angstrom": {"Hf46–Si152": 2.95, "O145–H268": 0.97, "O149–H269": 0.97, "Si161–O249": 1.75}}, {"eV_higher": 1.7, "net_spin_moment_mu_B": 1, "new_bonds_angstrom": {"Hf46–Si152": 2.94, "O145–H269": 0.97, "O266–H268": 0.96}}, {"eV_higher": 2.32, "net_spin_moment_mu_B": 1, "new_bonds_angstrom": {"Hf46–Si152": 2.96, "O133–Si171": 2.02, "O149–H268": 0.96, "Si161–O249": 1.75, "O233–H269": 0.99}, "broken_bonds_angstrom": {"Hf44–O149": 2.99}}]}, "charge 0": {"r²SCAN": [{"eV_higher": 0.25, "net_spin_moment_mu_B": 0, "new_bonds_angstrom": {"Si152–H268": 1.47, "Si152–H269": 1.5, "Si189–O233": 1.82}, "broken_bonds_angstrom": {"Si152–O233": 2.94}}, {"eV_higher": 1.89, "net_spin_moment_mu_B": 0, "new_bonds_angstrom": {"Hf46–H269": 2.1, "O145–H268": 0.96, "Si152–H269": 1.59}}, {"eV_higher": 2.11, "net_spin_moment_mu_B": 0, "new_bonds_angstrom": {"Hf41–O138": 2.17, "Hf46–H269": 2.04, "Si152–H269": 1.6, "O265–H268": 0.98}, "broken_bonds_angstrom": {"Hf45–O138": 4.15, "Hf47–O265": 4.72}}, {"eV_higher": 3.18, "net_spin_moment_mu_B": 2, "new_bonds_angstrom": {"Hf46–H269": 2.41, "Si152–H269": 1.47, "O265–H268": 0.97}}, {"eV_higher": 3.79, "net_spin_moment_mu_B": 0, "new_bonds_angstrom": {"Hf46–Si152": 2.82, "O145–H268": 0.97, "O149–H269": 0.97, "Si161–O249": 1.74}}, {"eV_higher": 4.84, "net_spin_moment_mu_B": 0, "new_bonds_angstrom": {"Hf46–Si152": 2.99, "O149–H268": 0.97, "Si161–O249": 1.73, "O233–H269": 0.99}}, {"eV_higher": 5.49, "net_spin_moment_mu_B": 0, "new_bonds_angstrom": {"Hf45–O146": 2.81, "Hf46–Si152": 3.01, "O122–H269": 0.98, "Si161–O249": 1.84, "O233–H268": 1.0}}]}, "charge −1": {"r²SCAN": [{"eV_higher": 0.25, "net_spin_moment_mu_B": 1, "new_bonds_angstrom": {"Hf41–H269": 2.0, "Hf46–H269": 2.01, "Si152–H268": 1.48, "Si189–O233": 1.82}, "broken_bonds_angstrom": {"Si152–O233": 2.94}}, {"eV_higher": 0.3, "net_spin_moment_mu_B": 1, "new_bonds_angstrom": {"Hf41–H268": 1.92, "Hf46–H268": 1.99, "Si152–H269": 1.46}}]}, "charge −2": {"r²SCAN": [{"eV_higher": 0.28, "net_spin_moment_mu_B": 0, "new_bonds_angstrom": {"Hf41–H269": 1.9, "Hf46–H268": 2.42, "Hf46–H269": 1.95, "Si152–H268": 1.58, "Si189–O233": 1.79}, "broken_bonds_angstrom": {"Si152–O233": 3.23}}, {"eV_higher": 0.65, "net_spin_moment_mu_B": 0, "new_bonds_angstrom": {"Si152–H268": 1.47, "Si152–H269": 1.48, "Si161–O249": 1.83, "Si189–O233": 1.8}, "broken_bonds_angstrom": {"Si152–O233": 2.99}}, {"eV_higher": 0.68, "net_spin_moment_mu_B": 0, "new_bonds_angstrom": {"Si152–H268": 1.47, "Si152–H269": 1.48, "Si189–O233": 1.8}, "broken_bonds_angstrom": {"Si152–O233": 2.99}}]}}, "run_times": ["r²SCAN relaxation in our DFT code, 98 runs (266 to 268 atoms): 122 to 3,970 s each on 16 vCPUs (AMD EPYC, AMD EPYC 9755, AMD EPYC 9R45, Intel Xeon, Intel Xeon 6975P-C).", "search of the defect's forms with the learned potential PET-MAD, 7 runs (266 to 268 atoms): 340 to 1,440 s each on 16 vCPUs (AMD EPYC, Intel Xeon).", "r²SCAN single point with a search for lower states in our DFT code, 15 runs (266 to 268 atoms): 174 to 1,080 s each on 32 vCPUs (AMD EPYC, AMD EPYC 9755, Intel Xeon).", "r²SCAN rough single points on the proposed forms in our DFT code, 17 runs (266 to 268 atoms): 70 to 773 s each on 16 vCPUs (AMD EPYC, AMD EPYC 9R45, Intel Xeon, Intel Xeon 6975P-C).", "relaxations with a learned potential, and not DFT, 37 runs (266 to 268 atoms): 4 to 29 s each on one shared H100.", "HSE06 relaxation in our DFT code (267 atoms): 445 s on 32 vCPUs (AMD EPYC).", "HSE06 single point with a search for lower states in our DFT code, 6 runs (266 to 268 atoms): 55 to 228 s each on one H200.", "HSE06 relaxation in our DFT code, 5 runs (266 to 268 atoms): 20 to 49 s each on one H200.", "HSE06 relaxation in our DFT code, 12 runs (266 to 268 atoms): 23 to 53 s each on one H100.", "HSE06 single point with a search for lower states in our DFT code, 10 runs (266 to 268 atoms): 61 to 75 s each on one H100.", "HISS single point with a search for lower states in our DFT code, 4 runs (266 to 267 atoms): 80 to 98 s each on one H200.", "HISS single point with a search for lower states in our DFT code, 9 runs (266 to 268 atoms): 77 to 273 s each on one H100.", "TASK single point with a search for lower states in our DFT code, 5 runs (266 atoms): 306 to 1,218 s each on 32 vCPUs (AMD EPYC).", "TASK single point with a search for lower states in our DFT code (267 atoms): 20 s on one H200.", "r²SCAN relaxation in our DFT code, 24 runs (267 to 268 atoms): 16 to 44 s each on one H100.", "r²SCAN single point with a search for lower states in our DFT code, 6 runs (268 atoms): 19 to 29 s each on one H100.", "TASK single point with a search for lower states in our DFT code, 7 runs (268 atoms): 19 to 31 s each on one H100.", "r²SCAN displacements of hydrogen in our DFT code (268 atoms): 1,525 s on 16 vCPUs (Intel Xeon)."]}